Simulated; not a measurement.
{"formula": "CaMgIn", "space_group": "Pnma", "property": "Bader charges", "method": {"name": "r²SCAN, with Bader's analysis of the density", "program": "our DFT code", "known_error": "In our tests on over 100 crystals, our DFT code's and VASP's mean charges of an element differed by 0.01 e in the median, and by about 0.3 e at most, in perchlorates, where our DFT code's match a calculation with all the electrons."}, "notes": ["A Bader charge is not an oxidation state: in a salt it's usually smaller, and in an alloy it also counts how the atoms share the space.", "Our own script averages the atoms' charges, and gives any maximum of the density on a bond between two like atoms of a non-metal or metalloid to those atoms.", "Electrons between the atoms, as in an electride, count as an atom's unless the density has a maximum there."], "values": {"mean_charges_e": {"Ca": 1.34, "Mg": 1.23, "In": -2.57}, "mean_basin_volumes_Å3": {"Ca": 16.6, "Mg": 10.9, "In": 55.1}}, "structure": {"cell": {"a": 7.741, "b": 4.85, "c": 8.791}, "sites": [["Ca", "4c", 0.0117, 0.25, 0.1935], ["Mg", "4c", 0.1623, 0.25, 0.5655], ["In", "4c", 0.2761, 0.25, 0.8888]], "relaxed_in": "r²SCAN", "starting_structure": "a calculated one from the Alexandria database"}, "ground_state": {"method": "r²SCAN", "program": "our DFT code", "energy_above_hull_meV_per_atom": 6, "magnetic_order": "none"}, "notes_on_the_results": {"notes": ["The remaining notes are on the crystal's structure and ground state.", "The crystal lies 6 meV per atom above another structure of this formula, one from OQMD in space group P-62m."]}, "run_times": {"this_property": ["Our DFT code, r²SCAN single point with Bader charges (12 atoms, 280 k-points): 8 s on 16 vCPUs (AMD EPYC)."]}}